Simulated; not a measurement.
{"material": "Sr(001) on Al-ended Nb₂AlC(0001) (211 MAX structure)", "family": "metal films on conducting carbides and nitrides", "design": {"metal": "Sr(001)", "substrate": "Nb2AlC(0001):Al"}, "interface": "Sr(001) on Al-ended Nb₂AlC(0001) (211 MAX structure)", "metal_structure": "fcc", "model": "A clean film on a clean face, at 0 K. It is strained to a common cell with at least six of its atoms to a layer, and never to a smaller one or a multiple of that, even where the two lattices match, so it usually meets the face at many different sites. The work of adhesion is the work to part them, or twice the metal's surface energy if that is less. The contact angle follows from it by the Young–Dupré equation.", "method": "r²SCAN+rVV10 with PAW at 450 eV, in the DFT code. The learned potential PET-MAD searched for the face's reconstruction and the film's placing, and DFT relaxed the lowest that it found, with the ceramic's lower half held and the film's outer layers rigid. There is no dipole correction. Each material's crystal and surface energy, and an insulator's band edges, were calculated once beforehand, and aren't among this design's timed runs.", "check_against_measurements": {"summary": "The work of adhesion was compared with published wetting, mostly read at second hand (Samsonov 1980, Xiao 1996, Nicholas 1998, Frage 2002, and others). Nearly all is of liquid drops, whose works were divided by 0.78, the median ratio of the liquids' measured tensions to the calculated surface energies. Only six pairs on these crystals were scored, too few for a verdict. Changes between Ag, Cu, Co and Ni on TiN were 0.89 J/m² off, against 1.68 for predicting none. The one change of substrate was 2.7 J/m² off, against a single doubtful angle for Co on ZrN, so the least change is supported only for a change of metal. On TiN and TiC, Ag, Cu, Co and Sn came out 0.5 to 1.2 J/m² too high. Pairs that reacted in the laboratory or were disputed were left out, though some are allowed here, such as Co on TiC. The angle was not scored, and the height is unchecked. Those six are all on the rock salt structure. Two that were found later, Cu on Mo₂C and Ag on Ti₂SnC, were missed by 0.1 and 0.2 J/m². The second was calculated to wet fully, so its value is just twice silver's surface energy. The other structures are unchecked, as are films of Sb, Bi and compounds.", "properties": {"work of adhesion": {"bar": "missed, with an error in a change of 1.30 J/m² where at most 0.45 was allowed, on 4 independent changes where 8 were needed", "least_change_taken_as_resolved": "1.5 J/m²"}}}, "warnings": ["This face's ending names its highest atoms, or an ionic crystal's highest cation, which needn't make up its whole outer plane."], "work_of_adhesion_J_per_m2": 0.84, "work_to_part_J_per_m2": 1.44, "work_to_part_before_sides_relax_J_per_m2": 1.59, "work_to_part_by_PET_MAD_J_per_m2": 1.26, "given_back_as_sides_relax_J_per_m2": {"film": 0.04, "ceramic": 0.11}, "contact_angle_degrees": 0, "metal_surface_energy_J_per_m2": 0.42, "ceramic_surface_energy_mean_of_both_faces_J_per_m2": 2.66, "first_layer_above_highest_ceramic_atom_angstrom": 2.61, "first_layer_to_nearest_ceramic_atom": {"Sr–Nb": {"least_angstrom": 4.99, "mean_angstrom": 5.15, "film_atoms": 6, "film_atoms_near_the_least": 6, "near_means_within_angstrom": 0.35}, "Sr–C": {"least_angstrom": 6.07, "mean_angstrom": 6.37, "film_atoms": 6, "film_atoms_near_the_least": 2, "near_means_within_angstrom": 0.35}, "Sr–Al": {"least_angstrom": 3.13, "mean_angstrom": 3.21, "film_atoms": 6, "film_atoms_near_the_least": 6, "near_means_within_angstrom": 0.35}}, "in_the_top_angstrom_of_a_cell_of_the_bare_face": "1 Al", "area_angstrom2": 108.1, "film_principal_strains": [0.0485, -0.0658], "angle_as_laid_between_film_shortest_in_plane_bond_and_face_shortest_repeat_degrees": 5.8, "k_mesh": [3, 2, 1], "crystals": ["Nb₂AlC is indexed in P63/mmc, with a = 3.099 Å, c = 13.924 Å, as DFT relaxed it. It started from the Materials Project's entry mp-996162, which PET-MAD relaxed first."], "structure_relaxed_by_PET_MAD": {"cell_angstrom": [[-1.549, 8.051, 0.0], [-12.396, -5.368, 0.0], [0.0, 0.0, 34.877]], "elements": ["Nb", "Nb", "Nb", "Nb", "Nb", "Nb", "Nb", "Nb", "Nb", "Nb", "Nb", "Nb", "Nb", "C", "C", "C", "C", "C", "C", "C", "C", "C", "C", "C", "C", "C", "Nb", "Nb", "Nb", "Nb", "Nb", "Nb", "Nb", "Nb", "Nb", "Nb", "Nb", "Nb", "Nb", "Al", "Al", "Al", "Al", "Al", "Al", "Al", "Al", "Al", "Al", "Al", "Al", "Al", "Nb", "Nb", "Nb", "Nb", "Nb", "Nb", "Nb", "Nb", "Nb", "Nb", "Nb", "Nb", "Nb", "C", "C", "C", "C", "C", "C", "C", "C", "C", "C", "C", "C", "C", "Nb", "Nb", "Nb", "Nb", "Nb", "Nb", "Nb", "Nb", "Nb", "Nb", "Nb", "Nb", "Nb", "Al", "Al", "Al", "Al", "Al", "Al", "Al", "Al", "Al", "Al", "Al", "Al", "Al", "Sr", "Sr", "Sr", "Sr", "Sr", "Sr", "Sr", "Sr", "Sr", "Sr", "Sr", "Sr", "Sr", "Sr", "Sr", "Sr", "Sr", "Sr", "Sr", "Sr", "Sr", "Sr", "Sr", "Sr"], "positions_angstrom": [[-10.845, -0.893, 5.5], [-12.394, 1.791, 5.5], [-7.746, -0.893, 5.5], [-9.296, 1.791, 5.5], [-9.296, -3.577, 5.5], [-6.196, 1.791, 5.5], [-7.746, 4.475, 5.5], [-3.098, 1.791, 5.5], [-4.647, 4.475, 5.5], [-4.647, -0.893, 5.5], [-12.394, -3.577, 5.5], [-1.548, 4.475, 5.5], [-3.098, 7.158, 5.5], [-10.845, -2.682, 6.677], [-12.395, 0.002, 6.677], [-7.746, -2.682, 6.677], [-9.296, 0.002, 6.677], [-10.845, 2.686, 6.677], [-6.197, 0.002, 6.677], [-7.746, 2.686, 6.677], [-3.098, 0.002, 6.677], [-4.647, 2.686, 6.677], [-6.197, 5.369, 6.677], [-12.395, -5.366, 6.677], [-1.548, 2.686, 6.677], [-3.098, 5.369, 6.677], [-9.296, -1.787, 7.939], [-10.846, 0.896, 7.939], [-6.198, -1.787, 7.939], [-7.747, 0.896, 7.939], [-9.296, 3.58, 7.939], [-4.648, 0.896, 7.939], [-6.198, 3.58, 7.939], [-1.549, 0.896, 7.939], [-3.098, 3.58, 7.939], [-4.648, 6.264, 7.939], [-10.846, -4.471, 7.939], [-12.395, -1.787, 7.939], [-1.549, 6.264, 7.939], [-10.846, -0.895, 10.19], [-12.396, 1.789, 10.19], [-7.747, -0.895, 10.19], [-9.297, 1.789, 10.19], [-9.297, -3.578, 10.19], [-6.198, 1.789, 10.19], [-7.747, 4.473, 10.19], [-3.099, 1.789, 10.19], [-4.648, 4.473, 10.19], [-4.648, -0.895, 10.19], [-12.396, -3.578, 10.19], [-1.55, 4.473, 10.19], [-3.099, 7.157, 10.19], [-9.293, -1.775, 12.45], [-10.844, 0.891, 12.441], [-6.198, -1.79, 12.456], [-7.747, 0.892, 12.451], [-9.29, 3.59, 12.438], [-4.659, 0.887, 12.441], [-6.197, 3.579, 12.448], [-1.558, 0.891, 12.423], [-3.106, 3.583, 12.439], [-4.654, 6.25, 12.446], [-10.844, -4.461, 12.424], [-12.395, -1.774, 12.436], [-1.554, 6.254, 12.435], [-10.836, -2.654, 13.686], [-12.396, -0.007, 13.698], [-7.739, -2.674, 13.71], [-9.304, -0.001, 13.712], [-10.852, 2.699, 13.665], [-6.206, -0.01, 13.708], [-7.737, 2.689, 13.695], [-3.1, -0.022, 13.68], [-4.657, 2.687, 13.695], [-6.194, 5.358, 13.714], [-13.959, 2.683, 13.659], [-1.561, 2.704, 13.668], [-3.097, 5.356, 13.699], [-10.853, -0.884, 14.985], [-12.41, 1.8, 14.883], [-7.759, -0.892, 14.967], [-9.307, 1.816, 14.901], [-9.293, -3.569, 14.918], [-6.193, 1.777, 14.934], [-7.739, 4.465, 14.951], [-3.097, 1.772, 14.881], [-4.636, 4.466, 14.964], [-4.643, -0.904, 14.941], [-12.401, -3.558, 14.863], [-1.543, 4.47, 14.962], [-3.093, 7.14, 14.92], [-9.322, -1.878, 17.265], [-10.866, 1.163, 17.136], [-6.204, -1.844, 17.204], [-7.899, 1.016, 17.163], [-9.316, 3.632, 17.184], [-4.551, 0.872, 17.161], [-6.11, 3.473, 17.169], [-1.466, 0.906, 16.994], [-3.057, 3.349, 17.159], [-4.697, 6.326, 17.272], [-10.939, -4.438, 17.001], [-12.431, -1.905, 17.256], [-1.448, 6.381, 17.242], [-11.543, 3.647, 19.961], [-16.263, 3.536, 19.966], [-20.379, 2.862, 19.918], [-12.429, 7.63, 19.946], [-15.353, -0.417, 19.933], [-19.777, -1.117, 20.014], [-9.107, 1.966, 23.224], [-13.501, 1.59, 23.227], [-17.897, 1.18, 23.227], [-9.88, 6.001, 23.219], [-14.292, 5.602, 23.216], [-18.673, 5.203, 23.211], [-11.705, 3.81, 26.344], [-16.095, 3.363, 26.344], [-20.485, 2.915, 26.344], [-12.479, 7.836, 26.344], [-15.32, -0.663, 26.344], [-19.71, -1.11, 26.344], [-9.122, 2.021, 29.377], [-13.512, 1.574, 29.377], [-17.902, 1.126, 29.377], [-9.897, 6.046, 29.377], [-14.287, 5.599, 29.377], [-18.677, 5.152, 29.377]]}, "structure_relaxed_by_DFT": {"cell_angstrom": [[-1.549, 8.051, 0.0], [-12.396, -5.368, 0.0], [0.0, 0.0, 34.877]], "elements": ["Nb", "Nb", "Nb", "Nb", "Nb", "Nb", "Nb", "Nb", "Nb", "Nb", "Nb", "Nb", "Nb", "C", "C", "C", "C", "C", "C", "C", "C", "C", "C", "C", "C", "C", "Nb", "Nb", "Nb", "Nb", "Nb", "Nb", "Nb", "Nb", "Nb", "Nb", "Nb", "Nb", "Nb", "Al", "Al", "Al", "Al", "Al", "Al", "Al", "Al", "Al", "Al", "Al", "Al", "Al", "Nb", "Nb", "Nb", "Nb", "Nb", "Nb", "Nb", "Nb", "Nb", "Nb", "Nb", "Nb", "Nb", "C", "C", "C", "C", "C", "C", "C", "C", "C", "C", "C", "C", "C", "Nb", "Nb", "Nb", "Nb", "Nb", "Nb", "Nb", "Nb", "Nb", "Nb", "Nb", "Nb", "Nb", "Al", "Al", "Al", "Al", "Al", "Al", "Al", "Al", "Al", "Al", "Al", "Al", "Al", "Sr", "Sr", "Sr", "Sr", "Sr", "Sr", "Sr", "Sr", "Sr", "Sr", "Sr", "Sr", "Sr", "Sr", "Sr", "Sr", "Sr", "Sr", "Sr", "Sr", "Sr", "Sr", "Sr", "Sr"], "positions_angstrom": [[-10.845, -0.893, 5.5], [-12.394, 1.791, 5.5], [-7.746, -0.893, 5.5], [-9.296, 1.791, 5.5], [-9.296, -3.577, 5.5], [-6.196, 1.791, 5.5], [-7.746, 4.475, 5.5], [-3.098, 1.791, 5.5], [-4.647, 4.475, 5.5], [-4.647, -0.893, 5.5], [-12.394, -3.577, 5.5], [-1.548, 4.475, 5.5], [-3.098, 7.158, 5.5], [-10.845, -2.682, 6.677], [-12.395, 0.002, 6.677], [-7.746, -2.682, 6.677], [-9.296, 0.002, 6.677], [-10.845, 2.686, 6.677], [-6.197, 0.002, 6.677], [-7.746, 2.686, 6.677], [-3.098, 0.002, 6.677], [-4.647, 2.686, 6.677], [-6.197, 5.369, 6.677], [-12.395, -5.366, 6.677], [-1.548, 2.686, 6.677], [-3.098, 5.369, 6.677], [-9.296, -1.787, 7.939], [-10.846, 0.896, 7.939], [-6.198, -1.787, 7.939], [-7.747, 0.896, 7.939], [-9.296, 3.58, 7.939], [-4.648, 0.896, 7.939], [-6.198, 3.58, 7.939], [-1.549, 0.896, 7.939], [-3.098, 3.58, 7.939], [-4.648, 6.264, 7.939], [-10.846, -4.471, 7.939], [-12.395, -1.787, 7.939], [-1.549, 6.264, 7.939], [-10.846, -0.895, 10.19], [-12.396, 1.789, 10.19], [-7.747, -0.895, 10.19], [-9.297, 1.789, 10.19], [-9.297, -3.578, 10.19], [-6.198, 1.789, 10.19], [-7.747, 4.473, 10.19], [-3.099, 1.789, 10.19], [-4.648, 4.473, 10.19], [-4.648, -0.895, 10.19], [-12.396, -3.578, 10.19], [-1.55, 4.473, 10.19], [-3.099, 7.157, 10.19], [-9.29, -1.768, 12.444], [-10.843, 0.888, 12.428], [-6.198, -1.793, 12.442], [-7.745, 0.882, 12.442], [-9.29, 3.591, 12.414], [-4.655, 0.883, 12.421], [-6.188, 3.577, 12.429], [-1.554, 0.889, 12.394], [-3.106, 3.59, 12.428], [-4.649, 6.243, 12.437], [-10.846, -4.452, 12.398], [-12.394, -1.764, 12.422], [-1.555, 6.255, 12.429], [-10.84, -2.643, 13.672], [-12.393, -0.0, 13.697], [-7.737, -2.668, 13.698], [-9.301, -0.004, 13.717], [-10.855, 2.707, 13.631], [-6.205, -0.018, 13.692], [-7.734, 2.675, 13.66], [-3.096, -0.027, 13.654], [-4.652, 2.689, 13.681], [-6.188, 5.347, 13.701], [-13.969, 2.694, 13.637], [-1.553, 2.71, 13.641], [-3.094, 5.352, 13.699], [-10.859, -0.873, 14.996], [-12.412, 1.822, 14.847], [-7.746, -0.892, 14.99], [-9.314, 1.824, 14.873], [-9.301, -3.56, 14.899], [-6.186, 1.77, 14.918], [-7.744, 4.436, 14.911], [-3.082, 1.767, 14.836], [-4.633, 4.465, 14.981], [-4.648, -0.91, 14.914], [-12.406, -3.551, 14.838], [-1.546, 4.478, 14.965], [-3.099, 7.141, 14.921], [-9.248, -1.89, 17.326], [-10.899, 1.269, 17.106], [-6.161, -2.037, 17.193], [-7.973, 1.156, 17.188], [-9.357, 3.622, 17.177], [-4.445, 0.904, 17.116], [-6.081, 3.439, 17.179], [-1.459, 0.888, 16.994], [-3.004, 3.245, 17.158], [-4.909, 6.418, 17.332], [-10.952, -4.398, 16.991], [-12.454, -1.976, 17.313], [-1.297, 6.421, 17.248], [-11.671, 3.73, 20.024], [-16.145, 3.625, 20.035], [-20.218, 2.685, 19.764], [-12.393, 7.772, 19.956], [-15.338, -0.377, 19.852], [-19.855, -1.289, 20.036], [-9.109, 1.954, 23.252], [-13.521, 1.616, 23.217], [-17.88, 1.143, 23.203], [-9.857, 6.007, 23.208], [-14.267, 5.654, 23.224], [-18.675, 5.17, 23.2], [-11.694, 3.816, 26.373], [-16.084, 3.369, 26.373], [-20.474, 2.922, 26.373], [-12.468, 7.842, 26.373], [-15.309, -0.657, 26.373], [-19.699, -1.104, 26.373], [-9.111, 2.027, 29.406], [-13.501, 1.58, 29.406], [-17.891, 1.133, 29.406], [-9.886, 6.053, 29.406], [-14.276, 5.606, 29.406], [-18.666, 5.158, 29.406]]}, "work_of_adhesion_is_capped": "The calculated work to part is larger than the metal's own work of cohesion, so the work of adhesion is the latter. The work to part is the interface's, and a margin of under about 0.1 J/m² doesn't settle which would break first.", "notes_on_the_results": {"warnings": ["The ceramic's top, from which the height is taken, is at its highest Al, and 0.20 Å above the bare face's. Of the atoms in its outer 1 Å, 4 of 13 Al have risen by 0.12 to 0.20 Å and 2 of 13 Al have sunk by 0.13 to 0.14 Å. The rest have kept their heights within 0.1 Å."]}, "run_times": ["search of a film's placings with PET-MAD (128 atoms): 103 s on 16 vCPUs (AMD EPYC).", "r²SCAN+rVV10 relaxation of a slab, 5 runs (24 to 128 atoms): 17 to 771 s each on 16 vCPUs (AMD EPYC, Intel Xeon)."]}